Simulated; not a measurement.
{"formula": "NiSnTe4", "space_group": "P2/m", "property": "plasma frequency and Fermi velocity", "method": {"name": "r²SCAN+rVV10", "program": "Our DFT code and BoltzTraP2 26.3.1", "known_error": "In our tests on 28 metals, its plasma frequencies missed the measured ones by 13% in the median and were mostly too high, most of all in the magnets Fe and FeSn, at 1.7 and 2.6 times the measured."}, "notes": ["BoltzTraP2 interpolated the bands from 7106 irreducible k-points. The sums over the Fermi surface are at 300 K, without spin–orbit coupling. The plasma frequency is Drude's, unscreened. All electrons are taken to have one mean free path λ, which isn't calculated. Correlations that make electrons heavier are left out."], "caution": "The crystal's structure or ground state is in some doubt; see the notes after the results.", "values": {"plasma_frequency_eV": 3.47, "rms_fermi_velocity_1e5_m_per_s": 5.77, "resistivity_times_mean_free_path_1e-16_ohm_m2": 25.4, "lowest_plasma_frequency_eV": 2.67, "highest_plasma_frequency_eV": 4.35, "resistivity_times_mean_free_path_along_best_axis_1e-16_ohm_m2": 17.9, "resistivity_times_mean_free_path_along_worst_axis_1e-16_ohm_m2": 39.2}, "structure": {"cell": {"a": 5.719, "b": 3.982, "c": 7.11, "beta": 93.17}, "sites": [["Ni", "1a", 0, 0, 0], ["Sn", "1f", 0, 0.5, 0.5], ["Te", "2m", 0.317, 0, 0.336], ["Te", "2n", 0.2281, 0.5, 0.8806]], "relaxed_in": "r²SCAN+rVV10", "starting_structure": "a calculated one from the Alexandria database"}, "ground_state": {"method": "r²SCAN+rVV10", "program": "our DFT code", "energy_above_hull_meV_per_atom": 65, "magnetic_order": "none"}, "repeats": [{"of": "a sum over the Fermi surface", "report": ["Fermi surface at 300 K, on the structure that our DFT code relaxed, by BoltzTraP2 on VASP's bands in r²SCAN+rVV10 without spin–orbit coupling.", "The plasma frequency is 4.36 eV at 4° from [101], 3.18 along b and 2.68 at 8° from [10−1], with a root mean square of 3.48. The root-mean-square velocity is 5.78 × 10⁵ m/s. On its own k-mesh and at 300 K, this sum has 0.37 states per eV and atom at the Fermi level.", "With one mean free path for all electrons, the resistivity times that path is 17.8 × 10⁻¹⁶ Ω m² at 6° from [101], 27.3 along b and 39.1 at 7° from [10−1], with a harmonic mean of 25.3.", "Each run chooses its own uniform k-mesh, which here has 27,456 points, so part of any difference from another run may be the mesh's."], "run_times": {"this_calculation": ["BoltzTraP2, band interpolation and Boltzmann transport, 4 runs (6 atoms, 6 bands): from 7 s (131 irreducible k-points) to 39 s (2,574 irreducible k-points) on 4 vCPUs (AMD EPYC), summing to 65 s.", "BoltzTraP2, band interpolation and Boltzmann transport (6 atoms, 6 bands, 7,106 irreducible k-points): 2.6 min on 32 vCPUs (AMD EPYC)."]}}], "notes_on_the_results": {"notes": ["The plasma frequency is 4.35 eV at 4° from [101], 3.17 along b and 2.67 at 8° from [10−1], with a root mean square of 3.47. On their own k-mesh, these sums have 0.37 states per eV and atom at the Fermi level.", "The resistivity times λ is 17.9 × 10⁻¹⁶ Ω m² at 6° from [101], 27.3 along b and 39.2 at 7° from [10−1], with a harmonic mean of 25.4.", "The remaining notes are on the crystal's structure and ground state.", "The crystal's strongest bonds, judged by their lengths, formed layers before its relaxation, and now form a three-dimensional network."]}, "run_times": {"this_property": ["Our DFT code, r²SCAN+rVV10 single point with band energies, 13 runs (6 atoms, 280 k-points): from 11 s (bands at 131 k-points) to 26 s (bands at 1,776 k-points) on 16 vCPUs (AMD EPYC), summing to 3.8 min.", "BoltzTraP2, band interpolation and Boltzmann transport, 4 runs (6 atoms, 6 bands): from 5 s (131 irreducible k-points) to 39 s (2,574 irreducible k-points) on 4 vCPUs (AMD EPYC), summing to 58 s.", "BoltzTraP2, band interpolation and Boltzmann transport (6 atoms, 6 bands, 7,106 irreducible k-points): 2.1 min on 32 vCPUs (AMD EPYC).", "Together these used 2.2 vCPU-hours."]}}